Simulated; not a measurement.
{"formula": "Zr", "space_group": "P6_3/mmc", "property": "sound speeds, the Debye temperature, and rough estimates of the thermal conductivity", "method": {"name": "Christoffel's equation for sound, starting from the crystal as relaxed in SCAN", "program": "VASP 6.6.1", "run_in": "SCAN", "by_quantity": ["Debye temperature, longitudinal speed of sound, transverse speed of sound: SCAN, from the elastic constants"], "in_general": "The elastic constants, from strained cells in the ground state's own method, give the speeds and the Debye temperature. Cahill's model gives the conductivity of a glass, and Slack's formula a rough one for the crystal, with no scattering calculated and the anharmonicity guessed from Poisson's ratio. In our test on 51 measured crystals, with r²SCAN's elastic constants, Slack's was typically off by a factor of 2.6, either way. The ground state's own program gives the stresses. Our own scripts fit the elastic constants to them, and apply the published formulas."}, "values": {"longitudinal_sound_speed_of_a_polycrystal_in_km/s": 4.75, "shear_sound_speed_of_a_polycrystal_in_km/s": 2.43, "Debye_mean_of_the_sound_speeds_in_km/s": 2.71, "highest_sound_speed_in_any_direction_in_km/s": 5.05, "lowest_sound_speed_in_any_direction_in_km/s": 2.15, "acoustic_impedance_of_a_polycrystal_in_MRayl": 30.7, "Debye_temperature_from_the_elastic_constants_in_K": 282, "least_lattice_thermal_conductivity_at_300_K_by_Cahill's_model_in_W/(m_K)": 0.61, "lattice_thermal_conductivity_at_300_K_by_Slack's_formula_in_W/(m_K)": null}, "structure": {"cell": {"a": 3.239, "c": 5.165}, "sites": [["Zr", "2c", "1/3", "2/3", 0.25]], "relaxed_in": "SCAN", "starting_structure": "a measured one from the Crystallography Open Database"}, "notes_on_the_results": {"notes": ["Sound, from the elastic constants by VASP's SCAN: in a polycrystal 4.75 km/s lengthwise and 2.43 in shear, from a bulk modulus of 94.9 GPa, a shear modulus of 38.0 GPa and a density of 6.46 g/cm³. Its acoustic impedance is 30.7 MRayl.", "The three waves' speeds in km/s are 4.83, 2.61 and 2.15 along a; 5.05, 2.15 and 2.15 along c. Over all directions they range from 2.15 to 5.05.", "Debye temperature: 282 K, from a mean speed of 2.71 km/s, which is over the single crystal's directions and weights the slowest waves most.", "Cahill's model gives 0.61 W/(m K) at 300 K for the conductivity that its lattice would have as a glass, which is roughly the least that it could have.", "In SCAN it is a metal, whose electrons carry and scatter heat, so Slack's estimate is left out."]}, "run_times": {"this_calculation": ["The learned potential PET-OMat, finite-difference Hessian to precondition DFT's relaxation, 4 runs (2 atoms): 1 to 10 s each on 4 vCPUs (AMD EPYC), summing to 21 s.", "VASP, SCAN relaxation in a fixed cell for the elastic constants, 2 runs (2 atoms, 10,000 k-points, 1 step): 89 to 91 s each on 16 vCPUs.", "VASP, SCAN relaxation in a fixed cell for the elastic constants, 2 runs (2 atoms, 10,000 k-points, 4 steps): 19 to 21 min each on 32 vCPUs (Intel Xeon).", "Together these used 22 vCPU-hours."]}}